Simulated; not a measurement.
{"formula": "Hf2ZrFe3", "space_group": "P4/mmm", "property": "magnetocrystalline anisotropy and orbital moments", "method": {"name": "r²SCAN with spin–orbit coupling, in the projected form, by second variation, summed by tetrahedra", "program": "dft", "known_error": "On 20 ferromagnetic metals in our tests, given their measured structures and orders, it had the measured easy direction for 16 and the anisotropy constant within a factor of two for 10, but another order can reverse its sign. r²SCAN has no unique form for spins that can tilt. On 60 random magnets with small cells, in the DFT code but with smearing, older PAW data and coarser k-meshes, the spin–orbit part in its multicollinear form, which we trust less, differed from the projected form's by a median of 21%, and had the other sign for 6. In the projected form, second variation came within 10% of self-consistent runs for 56 of the 58 of those that had both."}, "notes": ["In the calculated order, spins are opposed in all of the Fe1–Fe2 pairs at 3.11 Å and in none of the Fe1–Fe1 pairs at 3.16 Å. An element's sites are numbered as they come in the structure. The real crystal's pattern can be another.", "With so heavy an element, second variation can be a third off a self-consistent result.", "The anisotropy is for 0 K, and includes the dipolar energy. We haven't tested the orbital moments against measurements.", "The remaining notes are on the crystal's structure and ground state.", "r²SCAN puts the magnetic metals Cr, Fe and Co too low in energy beside many of their compounds, so one that has been made can seem unstable, most of all where that element is among its competing phases.", "r²SCAN can give a metal moments that are too large, or that the real one lacks, and can choose the wrong order."], "structure": {"cell": {"a": 3.163, "c": 9.374}, "sites": [["Hf", "2g", 0, 0, 0.3344], ["Zr", "1a", 0, 0, 0], ["Fe", "1d", 0.5, 0.5, 0.5], ["Fe", "2h", 0.5, 0.5, 0.1687]], "relaxed_in": "r²SCAN", "starting_structure": "a calculated one from the Alexandria database"}, "values": {"anisotropy_constant_MJ_per_m3": 2.2, "anisotropy_energy_meV_per_magnetic_atom": 0.43, "easy_axis": "c", "direction_is_clear_of_the_k_point_error": true, "orbital_moments_μB": {"spins along c": {"Hf": -0.006, "Fe1": 0.012, "Fe2": 0.016}, "spins along a": {"Hf": -0.003, "Fe1": 0.011, "Fe2": 0.013}}}, "ground_state": {"method": "r²SCAN", "program": "dft", "energy_above_hull_meV_per_atom": 106, "magnetic_order": "antiferromagnetic"}, "notes_on_the_results": {"notes": ["Spin–orbit coupling is added to the collinear state by second variation. In r²SCAN the spin moments within atomic spheres are Fe1 ±1.13, Fe2 ±1.23 μB.", "The easy axis is c. Spins at right angles to it, along a, cost 0.43 meV per magnetic atom more, so K = 2.20 MJ/m³, to within about 0.12 from the k-points and how they are summed.", "In meV per magnetic atom, the energy along a less that along c is made of +0.42 from spin–orbit coupling in second variation with smearing, +0.01 from removing the smearing and −0.01 from the dipolar fields between the atoms (without a sample's shape). Half the change in each element's spin–orbit energy is Hf +0.37, Zr −0.02, Fe +0.05. That splits what two elements cause together equally between them, and would add up to the first part if second order were exact.", "Orbital moments are means over a site's atoms, projected on orthogonalised (Löwdin) atomic orbitals, in second variation, and positive where parallel to the atom's spin.", "The dipolar part is summed over the spin density of the run without spin–orbit coupling. It leaves out each atom's field on itself, taking an atom to be all the points that lie nearest to it.", "In its projected form, r²SCAN sees the spin density only along the direction that is being tested, so a tilt of the spins away from that direction has no exchange field.", "The finest k-mesh has 1,568 points. The directions' energies are summed on it by tetrahedra, which have no smearing but converge more slowly with the k-mesh. The density, the spin and orbital moments and the elements' shares have a Gaussian smearing of 0.1 eV. The PAW data and the cutoff, of 561 eV, are the defaults of the DFT code."]}, "run_times": {"this_property": ["r²SCAN single point (12 atoms, 196 k-points, spin-polarised): 27 s on 4 vCPUs (Intel Xeon).", "NumPy and SciPy, dipolar sum over the spin density: 5 s on 4 vCPUs (Intel Xeon).", "r²SCAN single point with force-theorem magnetic anisotropy, continued from the converged state, 2 runs (12 atoms, 196 k-points, spin-polarised): 1.7 min and 4.3 min (1,568-point k-mesh for the non-self-consistent bands) on 4 vCPUs (Intel Xeon).", "Together these used 26 vCPU-minutes."]}}